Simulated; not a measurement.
{"formula": "C9H3Cl3N4O5", "space_group": "P2_1", "property": "orbital make-up of the electronic states", "method": {"name": "r²SCAN+rVV10, with Löwdin's projections of the states", "program": "our DFT code", "known_error": "In our tests on 61 crystals, our DFT code and VASP agreed within 0.05 eV on a centre and 1 point on a share nine times in ten, but another choice of orbitals often changes a share by 10 to 60% of itself, and typically moves a centre by 0.1 eV, or by 0.3 for an early metal's d and 0.7 for a metal's p."}, "notes": ["Our DFT code projects the states on free atoms' orbitals, made orthogonal by Löwdin's method, and our own script averages over energy, so counts and shares are approximate.", "A shell's centre is the mean energy of the middle 80% of its filled states, over all its element's atoms, and its marks are the means around their 10% and 90% points. Its count includes its share of the bonds, so a formally empty shell has one too.", "What a shell has below the lowest energy that is counted, as in the 2s bands of N, O and F, is left out, so its count can be short.", "Energies are from the valence-band top, and states are counted down to −12 eV. A shell may have gaps between its marks, so its centre is a mean and needn't be a level. Weight in a distant band can pull a mark far out, and the centre too.", "The shares of the highest filled and the lowest empty state are means over any states that are degenerate with them. Those within 0.3 eV can differ, since a flatter band nearby can outweigh that state.", "The rest of the states lies in shells that aren't named, such as most elements' outer s, or in no orbital, as between the atoms.", "The remaining notes are on the crystal's structure and ground state.", "In a crystal of molecules, the gap in r²SCAN+rVV10 was typically 35 to 45% narrower than by G₀W₀ in our tests."], "values": {"filled_shells": {"C 2p": {"electrons_per_atom": 2.5, "centre_eV": -4.76, "lower_mark_eV": -9.4, "upper_mark_eV": -0.8}, "H 1s": {"electrons_per_atom": 0.6, "centre_eV": -5.34, "lower_mark_eV": -8.6, "upper_mark_eV": -3.5}, "O 2p": {"electrons_per_atom": 4.3, "centre_eV": -3.26, "lower_mark_eV": -8.0, "upper_mark_eV": -0.6}, "N 2p": {"electrons_per_atom": 2.6, "centre_eV": -4.71, "lower_mark_eV": -8.7, "upper_mark_eV": -0.7}, "Cl 3p": {"electrons_per_atom": 5.0, "centre_eV": -1.96, "lower_mark_eV": -5.8, "upper_mark_eV": -0.5}}, "shares_within_0.3_eV_of_the_valence_band_top_percent": {"C 2p": 56, "N 2p": 22, "O 2p": 13, "Cl 3p": 9, "the rest": 1}, "shares_within_0.3_eV_of_the_conduction_band_bottom_percent": {"O 2p": 39, "C 2p": 35, "N 2p": 23, "the rest": 3}, "shares_of_the_highest_filled_state_percent": {"C 2p": 56, "N 2p": 22, "O 2p": 14, "Cl 3p": 7, "the rest": 1}, "shares_of_the_lowest_empty_state_percent": {"C 2p": 38, "O 2p": 38, "N 2p": 21, "the rest": 3}}, "structure": {"cell": {"a": 5.319, "b": 10.477, "c": 11.17, "beta": 100.88}, "sites": [["C", "2a", 0.0082, 0, 0.4334], ["C", "2a", 0.0072, 0.5596, 0.4576], ["C", "2a", 0.0509, 0.3378, 0.9066], ["C", "2a", 0.0723, 0.7419, 0.0229], ["C", "2a", 0.1705, 0.4587, 0.7821], ["C", "2a", 0.179, 0.5258, 0.6688], ["C", "2a", 0.2009, 0.6438, 0.4452], ["C", "2a", 0.3768, 0.6108, 0.6607], ["C", "2a", 0.3832, 0.6669, 0.5491], ["H", "2a", 0.1613, 0.9335, 0.4279], ["H", "2a", 0.2093, 0.6888, 0.3588], ["H", "2a", 0.4755, 0.1322, 0.2612], ["O", "2a", 0.1705, 0.0843, 0.7457], ["O", "2a", 0.2361, 0.2687, 0.3715], ["O", "2a", 0.2638, 0.3942, 0.965], ["O", "2a", 0.3598, 0.9567, 0.6386], ["O", "2a", 0.3984, 0.2964, 0.5628], ["N", "2a", 0.0179, 0.8727, 0.2059], ["N", "2a", 0.1886, 0.0314, 0.6503], ["N", "2a", 0.3444, 0.4746, 0.8811], ["N", "2a", 0.4016, 0.2511, 0.4618], ["Cl", "2a", 0.1745, 0.8203, 0.8989], ["Cl", "2a", 0.1643, 0.1258, 0.0352], ["Cl", "2a", 0.3337, 0.6701, 0.1196]], "relaxed_in": "r²SCAN+rVV10", "starting_structure": "a measured one from the Crystallography Open Database"}, "ground_state": {"method": "r²SCAN+rVV10", "program": "our DFT code", "energy_above_hull_meV_per_atom": 530, "magnetic_order": "none"}, "run_times": {"this_property": ["Our DFT code, r²SCAN+rVV10 single point with density of states (48 atoms, 45 k-points, 330-point k-mesh for the density of states): 4.4 min on 16 vCPUs (Intel Xeon)."]}}